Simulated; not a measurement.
{"material": "amorphous SiO₂/largely crystalline HfO₂ with an oxide layer of Ga", "family": "dipole layers between amorphous silica and largely crystalline hafnia", "design": {"dopant": "Ga", "codopant": null, "share": 50}, "added_cations_1e14_per_cm2": {"Ga": 7.26}, "method": "Learned potentials made this structure. NEP89 quenched the two films, and PET-MAD relaxed them, and then, with every mass set to 25 u, melted the middle of the stack at 5000 K, held it at 3200 K for 4.5 ps, cooled it to 1400 K in 9 ps and then to 100 K, and relaxed it. r²SCAN at 500 eV (PAW, Γ point, dipole correction) then relaxed it for up to 12 steps, towards 0.12 eV/Å. Atoms tagged 0 stayed where the potentials put them, and those tagged 2 moved as one body. The undoped stacks' and crystalline oxides' values were calculated beforehand in the DFT code, with the same PAW files. A threshold shift is the vacuum step of a blank, which is the same stack with a layer of HfO₂, less this stack's.", "check_against_measurements": "This method missed its check: for six elements, differences between mean shifts were 0.32 V off, where 0.25 was allowed and predicting no change gives 0.44. That supports a large change's direction, and not its size. The other quantities are unchecked. No measured shift was compared for Ga.", "limits": "There is no silicon channel, gate metal or fixed charge, and the layer was put at the interface by hand. The potentials have no explicit long-range electrostatics. PET-MAD's energies favour large dipoles more than r²SCAN's do, so it probably exaggerates differences between layers. The slab's free faces can set its gap. The melt's height is fixed by an assumed volume for each oxide, which the added thickness mostly repeats.", "note": "This is one small glass. Its step scatters from glass to glass by 0.6 to 1.2 V, depending on the layer, so only the mean of many is a prediction. A state's shares are as the DFT code divides it among the atoms, and another division would give other shares.", "zero_of_the_shifts": "The blank only adds HfO₂ to HfO₂, which should shift nothing, yet its vacuum step lies 0.26 ± 0.05 V from that of the stack with no layer, for an unknown cause. So the zero of these shifts is unsure by about that much, and those from the blank were mostly more negative than the measured ones.", "threshold_shift_of_all_cells_V": {"mean": 0.137, "standard_error": 0.067, "cells": 128, "mean_from_the_stack_with_no_layer": 0.402}, "r2SCAN": {"vacuum_step_hafnia_less_silica_eV": -1.459, "slab_gap_eV": 3.788, "highest_filled_state_shares": {"Si": 0.0, "O": 0.95, "Hf": 0.01, "Ga": 0.04}, "lowest_empty_state_shares": {"Si": 0.01, "O": 0.53, "Hf": 0.13, "Ga": 0.34}, "threshold_shift_V": -0.069, "largest_force_left_eV_per_angstrom": 0.086, "dopants": {"Ga": {"effective_coordination_number": 4.02, "oxygen_bond_angstrom": 1.877, "share_of_its_oxygens_on_Si": 0.09, "share_of_its_oxygens_on_Hf": 0.78}}, "Si_O_Si_bridges": 47, "oxygens_on_one_Si": 2, "O_O_bonds": 0}, "structure_from_the_learned_potentials": {"cell_angstrom": [10.5, 10.5, 29.0], "elements": "Si O O O O O O O O O Si O Si O O Si Si Si O O O O Si O O O O O Si O O Si O O O Si Si O O O O O O O O Si O Si O O Si Si Si O Si Si Si Si O O Si O O Si O O O Si O O Si O O O Hf Hf Hf O O Hf Hf O O O O Hf O O O Hf O O Hf O O O Hf O O Hf Hf Hf O Hf O O O O Hf O Hf O O O Hf Hf O O O O Hf O Hf O Hf O O O O Hf O O O O O O O Hf O O O O Hf Hf O O Ga O O Ga O O O O Ga O O O Ga Ga Ga Ga O Ga", "tags": "10111111100010110000100100100100111111000100100010111111100011001100011121121111111122221112121212122121122122222111212221212212122211211121122211111111111111111111", "positions_angstrom": [[6.767, 4.396, 11.867], [1.604, 3.578, 8.788], [8.757, 1.591, 10.004], [0.46, 2.977, 11.018], [7.868, 5.53, 12.13], [8.111, 9.597, 9.874], [7.276, 0.378, 11.967], [5.96, 4.673, 10.462], [5.56, 9.299, 10.68], [5.848, 6.997, 9.151], [1.526, 3.075, 7.255], [8.261, 9.441, 5.524], [8.296, 1.596, 11.583], [1.726, 1.472, 7.19], [9.88, 7.078, 12.164], [0.641, 8.059, 11.954], [8.939, 3.014, 6.17], [4.393, 4.19, 7.197], [9.164, 0.213, 7.647], [5.529, 4.785, 6.139], [4.253, 0.998, 10.672], [5.599, 0.946, 6.353], [9.341, 0.075, 6.03], [9.718, 1.263, 12.325], [7.541, 5.536, 7.709], [2.897, 3.779, 6.592], [4.258, 2.439, 12.923], [0.413, 10.182, 5.768], [8.28, 0.438, 8.968], [2.013, 7.303, 12.363], [4.138, 5.215, 8.43], [7.196, 8.347, 6.156], [1.569, 5.345, 10.806], [7.5, 8.162, 11.972], [0.778, 0.478, 10.105], [0.579, 1.41, 11.44], [1.425, 9.554, 9.634], [5.772, 4.516, 13.135], [1.435, 9.415, 8.008], [3.192, 10.084, 6.12], [8.231, 4.339, 5.467], [8.921, 0.664, 17.611], [5.116, 2.912, 7.893], [6.744, 0.899, 8.683], [8.405, 6.763, 9.894], [7.1, 5.345, 6.149], [7.702, 2.66, 7.194], [7.386, 6.855, 8.652], [2.924, 9.34, 10.212], [7.171, 6.848, 5.469], [1.639, 3.818, 10.341], [4.964, 5.76, 9.732], [3.408, 1.931, 11.666], [7.532, 2.972, 11.885], [4.345, 10.055, 9.955], [8.427, 6.898, 11.518], [7.091, 9.483, 11.148], [1.708, 10.411, 6.751], [7.702, 8.119, 7.686], [9.097, 1.572, 5.379], [4.309, 3.955, 13.535], [3.174, 4.983, 12.954], [4.488, 10.1, 8.349], [6.295, 1.896, 7.491], [0.57, 8.406, 10.36], [2.013, 1.275, 12.219], [5.653, 8.899, 6.174], [4.717, 10.113, 6.74], [10.487, 3.394, 6.681], [3.083, 3.251, 10.794], [2.711, 5.993, 11.774], [3.979, 6.366, 10.844], [4.669, 5.993, 23.621], [1.455, 6.068, 19.988], [5.318, 6.032, 17.941], [6.108, 9.496, 22.095], [7.265, 0.48, 16.235], [6.218, 4.052, 17.823], [1.125, 7.609, 17.973], [7.812, 0.668, 19.52], [2.475, 7.924, 19.536], [3.944, 6.216, 16.537], [6.284, 2.572, 19.964], [6.489, 5.95, 19.831], [2.227, 5.995, 23.57], [0.858, 2.495, 22.089], [9.92, 9.495, 23.621], [4.993, 0.746, 21.803], [4.043, 4.674, 18.848], [4.801, 2.622, 18.489], [9.002, 5.92, 19.598], [10.242, 7.745, 21.807], [4.98, 9.486, 18.371], [4.994, 7.744, 21.808], [0.643, 4.437, 18.26], [10.243, 4.246, 21.805], [10.39, 9.482, 17.884], [2.227, 2.495, 23.563], [4.315, 7.398, 19.042], [8.774, 4.243, 23.198], [6.111, 2.495, 22.099], [7.707, 4.182, 19.449], [9.92, 5.994, 23.621], [7.816, 7.684, 19.489], [3.635, 9.647, 19.906], [4.993, 4.244, 21.807], [2.269, 0.742, 21.607], [3.889, 0.831, 18.027], [0.859, 5.996, 22.095], [2.228, 9.498, 23.568], [3.521, 4.242, 23.195], [7.478, 2.498, 23.577], [7.521, 4.24, 21.614], [9.126, 7.563, 17.682], [2.235, 4.14, 19.516], [10.213, 2.606, 18.005], [7.521, 0.75, 21.614], [1.016, 2.441, 19.872], [7.52, 7.744, 21.613], [4.668, 9.494, 23.619], [3.521, 0.743, 23.193], [1.106, 0.76, 17.892], [6.108, 5.994, 22.097], [7.246, 2.364, 15.586], [3.522, 7.743, 23.196], [7.478, 9.498, 23.568], [6.393, 9.463, 19.965], [2.271, 4.246, 21.609], [1.081, 9.521, 19.825], [8.773, 7.744, 23.197], [9.922, 2.493, 23.618], [10.242, 0.744, 21.803], [8.827, 2.432, 19.651], [2.836, 3.112, 17.296], [4.669, 2.492, 23.621], [3.522, 2.456, 19.968], [0.272, 9.378, 15.996], [2.42, 0.752, 19.507], [7.478, 5.996, 23.57], [8.916, 9.429, 19.496], [6.387, 0.778, 18.079], [2.271, 7.744, 21.613], [0.858, 9.495, 22.093], [8.774, 0.744, 23.198], [2.468, 0.557, 15.108], [5.402, 10.051, 16.131], [2.383, 7.349, 16.3], [2.732, 8.47, 14.81], [0.298, 2.549, 16.125], [3.684, 9.793, 15.72], [7.922, 9.211, 15.607], [3.224, 8.867, 17.322], [8.715, 3.963, 17.601], [7.025, 5.891, 16.216], [1.884, 1.743, 16.357], [6.501, 7.908, 17.847], [0.568, 9.392, 12.861], [4.079, 3.812, 15.103], [2.844, 4.659, 16.13], [7.396, 4.033, 16.287], [10.455, 6.15, 18.4], [7.752, 7.598, 16.357], [1.46, 5.8, 15.931], [1.24, 9.611, 14.502]]}, "structure_after_r2SCAN": {"cell_angstrom": [10.5, 10.5, 29.0], "elements": "Si O O O O O O O O O Si O Si O O Si Si Si O O O O Si O O O O O Si O O Si O O O Si Si O O O O O O O O Si O Si O O Si Si Si O Si Si Si Si O O Si O O Si O O O Si O O Si O O O Hf Hf Hf O O Hf Hf O O O O Hf O O O Hf O O Hf O O O Hf O O Hf Hf Hf O Hf O O O O Hf O Hf O O O Hf Hf O O O O Hf O Hf O Hf O O O O Hf O O O O O O O Hf O O O O Hf Hf O O Ga O O Ga O O O O Ga O O O Ga Ga Ga Ga O Ga", "tags": "10111111100010110000100100100100111111000100100010111111100011001100011121121111111122221112121212122121122122222111212221212212122211211121122211111111111111111111", "positions_angstrom": [[6.779, 4.386, 11.862], [1.604, 3.578, 8.788], [8.778, 1.599, 9.982], [0.497, 2.933, 11.029], [7.842, 5.554, 12.141], [8.147, 9.593, 9.864], [7.294, 0.392, 11.933], [5.967, 4.656, 10.458], [5.599, 9.27, 10.662], [5.848, 6.997, 9.151], [1.526, 3.075, 7.255], [8.261, 9.441, 5.524], [8.331, 1.599, 11.56], [1.726, 1.472, 7.19], [9.902, 7.048, 12.176], [0.674, 8.026, 11.993], [8.939, 3.014, 6.17], [4.393, 4.19, 7.197], [9.164, 0.213, 7.647], [5.529, 4.785, 6.139], [4.312, 0.958, 10.713], [5.599, 0.946, 6.353], [9.341, 0.075, 6.03], [9.736, 1.228, 12.315], [7.541, 5.536, 7.709], [2.897, 3.779, 6.592], [4.254, 2.4, 12.96], [0.413, 10.182, 5.768], [8.28, 0.438, 8.968], [2.038, 7.255, 12.403], [4.138, 5.215, 8.43], [7.196, 8.347, 6.156], [1.607, 5.303, 10.818], [7.551, 8.18, 11.966], [0.792, 0.438, 10.11], [0.61, 1.367, 11.444], [1.451, 9.52, 9.638], [5.792, 4.454, 13.136], [1.435, 9.415, 8.008], [3.192, 10.084, 6.12], [8.231, 4.339, 5.467], [8.969, 0.705, 17.681], [5.116, 2.912, 7.893], [6.744, 0.899, 8.683], [8.408, 6.754, 9.895], [7.1, 5.345, 6.149], [7.702, 2.66, 7.194], [7.386, 6.855, 8.652], [2.954, 9.323, 10.211], [7.171, 6.848, 5.469], [1.667, 3.779, 10.345], [4.972, 5.75, 9.731], [3.437, 1.886, 11.682], [7.59, 2.988, 11.869], [4.377, 10.034, 9.956], [8.447, 6.896, 11.519], [7.124, 9.486, 11.132], [1.708, 10.411, 6.751], [7.702, 8.119, 7.686], [9.097, 1.572, 5.379], [4.328, 3.917, 13.556], [3.201, 4.935, 12.958], [4.488, 10.1, 8.349], [6.295, 1.896, 7.491], [0.622, 8.368, 10.395], [2.043, 1.216, 12.219], [5.653, 8.899, 6.174], [4.717, 10.113, 6.74], [10.487, 3.394, 6.681], [3.104, 3.189, 10.787], [2.737, 5.954, 11.79], [3.997, 6.345, 10.858], [4.717, 6.041, 23.69], [1.509, 6.113, 20.061], [5.359, 6.073, 18.006], [6.156, 9.544, 22.163], [7.308, 0.53, 16.3], [6.259, 4.093, 17.894], [1.187, 7.636, 18.035], [7.859, 0.712, 19.585], [2.524, 7.968, 19.609], [3.996, 6.244, 16.591], [6.326, 2.619, 20.032], [6.532, 5.994, 19.893], [2.276, 6.043, 23.638], [0.906, 2.543, 22.158], [9.968, 9.543, 23.689], [5.041, 0.794, 21.872], [4.082, 4.716, 18.913], [4.839, 2.666, 18.562], [9.055, 5.962, 19.681], [10.29, 7.793, 21.875], [5.027, 9.526, 18.436], [5.042, 7.792, 21.876], [0.691, 4.485, 18.328], [10.292, 4.294, 21.874], [10.436, 9.531, 17.938], [2.276, 2.544, 23.631], [4.358, 7.445, 19.1], [8.822, 4.292, 23.266], [6.159, 2.543, 22.168], [7.752, 4.224, 19.527], [9.968, 6.043, 23.689], [7.865, 7.727, 19.564], [3.684, 9.69, 19.974], [5.042, 4.292, 21.875], [2.317, 0.791, 21.676], [3.94, 0.881, 18.103], [0.907, 6.044, 22.163], [2.276, 9.547, 23.636], [3.569, 4.291, 23.264], [7.527, 2.546, 23.645], [7.57, 4.289, 21.682], [9.18, 7.593, 17.758], [2.282, 4.189, 19.587], [10.258, 2.652, 18.067], [7.569, 0.798, 21.682], [1.063, 2.485, 19.929], [7.568, 7.793, 21.682], [4.717, 9.542, 23.687], [3.57, 0.791, 23.261], [1.166, 0.792, 17.953], [6.156, 6.042, 22.165], [7.296, 2.418, 15.673], [3.571, 7.791, 23.265], [7.526, 9.546, 23.636], [6.443, 9.509, 20.034], [2.319, 4.295, 21.677], [1.132, 9.562, 19.885], [8.821, 7.792, 23.265], [9.97, 2.542, 23.686], [10.29, 0.792, 21.871], [8.871, 2.478, 19.717], [2.879, 3.146, 17.348], [4.717, 2.54, 23.69], [3.561, 2.508, 20.04], [0.308, 9.416, 16.052], [2.473, 0.796, 19.576], [7.527, 6.044, 23.638], [8.962, 9.467, 19.554], [6.444, 0.819, 18.143], [2.319, 7.793, 21.681], [0.906, 9.543, 22.162], [8.822, 0.792, 23.266], [2.488, 0.581, 15.169], [5.438, 10.101, 16.213], [2.433, 7.382, 16.371], [2.773, 8.493, 14.872], [0.322, 2.576, 16.188], [3.727, 9.83, 15.774], [7.967, 9.255, 15.691], [3.274, 8.915, 17.379], [8.764, 4.014, 17.678], [7.071, 5.938, 16.307], [1.916, 1.775, 16.415], [6.55, 7.954, 17.922], [0.601, 9.348, 12.915], [4.109, 3.823, 15.129], [2.896, 4.69, 16.171], [7.442, 4.086, 16.373], [10.499, 6.192, 18.463], [7.8, 7.641, 16.444], [1.516, 5.835, 15.974], [1.281, 9.615, 14.556]]}, "run_times": ["melt and quench of 2 cells with the learned potential PET-MAD, 64 runs (164 atoms): 2,658 to 6,344 s each on 4 vCPUs (AMD EPYC, Intel Xeon).", "r²SCAN relaxation, 128 runs (164 atoms): 89 to 1,094 s each on 16 vCPUs (AMD EPYC, Intel Xeon).", "HSE06 single point, 4 runs (164 atoms): 358 to 728 s each on 16 vCPUs (AMD EPYC, Intel Xeon)."]}